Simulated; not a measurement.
{"formula": "InTiNbO6", "space_group": "P-31c", "property": "band gap under pressure", "method": {"name": "r²SCAN, from cells of slightly less and more volume with the shape and atoms relaxed, at 0 K", "program": "dft", "known_error": "In our tests of r²SCAN on nine mostly stiff crystals without moments, the gap's dE/d ln V was on average 1.0 eV from the measured one and its dE/dP 7 meV per GPa, though a soft crystal's error per GPa can be many times that."}, "notes": ["The remaining notes are on the crystal's structure and ground state.", "In a wide-gap oxide of Ti, V, Nb, Ta, Mo or W, the gap in r²SCAN is typically 0 to 15% below the measured edge of absorption, by our tests."], "values": {"gap_slope_with_pressure_meV_per_GPa": 14.2, "gap_slope_with_log_volume_eV": -2.51, "least_direct_gap_slope_with_log_volume_eV": -3.07, "hydrostatic_bulk_modulus_GPa": 176}, "structure": {"cell": {"a": 5.138, "c": 9.151}, "sites": [["In", "2b", 0, 0, 0], ["Ti", "2c", "1/3", "2/3", 0.25], ["Nb", "2d", "2/3", "1/3", 0.25], ["O", "12i", 0.0037, 0.3544, 0.1351]], "relaxed_in": "r²SCAN", "starting_structure": "a calculated one from the Alexandria database"}, "ground_state": {"method": "r²SCAN", "program": "dft", "energy_above_hull_meV_per_atom": 43, "band_gap_eV": 3.01, "magnetic_order": "none"}, "notes_on_the_results": {"notes": ["With 2% less and more volume (steps of 0.02 in ln V), and the shape and atoms relaxed, the pressure changes by +3.68 and −3.36 GPa, which is a bulk modulus of 176 GPa. Each 1% of volume changes a by 0.21% and c by 0.58%.", "The r²SCAN gap changes by +47 meV when squeezed and by −53 meV when stretched, so dE/d ln V is −2.51 eV and dE/dP is 14.2 meV per GPa.", "The least direct gap changes by +59 meV when squeezed and by −63 meV when stretched, so its dE/d ln V is −3.07 eV and its dE/dP is 17.4 meV per GPa."]}, "run_times": {"this_property": ["r²SCAN relaxation in a fixed cell, 5 runs (18 atoms, 256 k-points): from 7 s (1 step) to 12 s (4 steps) on 16 vCPUs (AMD EPYC), summing to 50 s.", "r²SCAN single point with band energies, 3 runs (18 atoms, 48 k-points, bands at 29 k-points): 10 to 13 s each on 4 vCPUs (AMD EPYC), summing to 34 s.", "Together these used 16 vCPU-minutes."]}}